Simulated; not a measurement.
{"property": "hyperfine couplings of a paramagnetic defect, as ESR and ENDOR would see them", "host": "wurtzite AlN", "formula": "AlN", "defect": "Cr on a site of Al", "symbol": "Cr_Al", "charge": 2, "spin_S": "1/2", "method": "Every coupling is calculated by DFT, and not measured, in the plane-wave PAW program VASP 6.6.1 (a patched build), with the tensors as in Szász, Hornos, Marsman and Gali (Phys. Rev. B 88, 075202). Each is under its method's name: the screened hybrid HSE06; DD-PBE0, an unscreened hybrid with a share of 1/ε∞ = 0.236 of exact exchange (with ε∞ from r²SCAN in our DFT code); the meta-GGA r²SCAN; or the GGA PBEsol. With less exact exchange a trapped carrier tends to spread further. The cell has 160 sites, on r²SCAN's lattice from our DFT code, with the Γ point alone, a cutoff of 400 eV and the PAW files Al_GW, Cr_pv and N. The starting structure and the spin came from an earlier search over sites, shapes and spins, in r²SCAN and HSE06 in our DFT code. HSE06 relaxed it at that spin, aiming at forces under 0.05 eV/Å. Each method was then made self-consistent at that one structure and spin, from HSE06's orbitals. To show the one k-point's error, which is probably smaller in the hybrids, PBEsol was also run on a 2×2×2 Monkhorst–Pack mesh. The contact term includes VASP's perturbative term for the core's polarisation at Cr and N, which VASP finds with a GGA's potential in every method. It leaves out the frozen core's polarisation at Al. The calculation is scalar-relativistic, with no spin–orbit coupling, and so has no g shift and no orbital term. It has no vibrations either. Nuclear spins, moments and abundances are from EasySpin's table, after Stone (IAEA INDC(NDS)-0658 and 0650).", "lab_check": "For transition-metal guests' own nuclei, the method missed its check against 28 measured couplings: HSE06's median error in a coupling's size was 39%, with 8 within 30%. DD-PBE0's was 39%, r²SCAN's 51% and PBEsol's 48%. Even the 16 d³ and d⁵ ions of V to Fe, which have little orbital moment, were all too small in size in HSE06, by 30 to 57%. The 5 d⁷ and d⁸ ions of Co, Ni and Cu, whose orbital term is left out, were all too large, by 15 to 216%. For nuclei other than transition-metal guests' own, the method passed its check against 73 measured couplings of 45 centres: HSE06's median error in a coupling's size was 7%, with 65 within 30%. DD-PBE0's was 7%, r²SCAN's 10% and PBEsol's 19%. HSE06's median error in 16 measured quadrupole couplings' sizes was 8%, and 58 of 71 centres had the point group of their source's model. Signs weren't checked, and many of the measured values were read from abstracts or from others' tables. Another 8 measured centres have no finished calculation.", "known_error": "In tests in HSE06 on a few centres, the largest coupling of the atom with the most spin changed by up to 7% in a cell twice as large (5 centres, in SiC, AlN, Si₃N₄ and HfO₂), by up to 3% with a higher cutoff and finer grids (9 centres), and by under 1% when relaxed further (10). In the first two of those tests, weaker couplings changed by up to 11% and 6%. All of those were at the Γ point. For five more centres in smaller cells of InGaZnO₄, In₂O₃ and ZnO, three of them at a mean-value point, the higher cutoff and finer grids changed none by over 4%. In narrower gaps the spin reaches further, and the errors are larger: for Se⁺ in Si, in PBEsol, 512 sites on a mesh changed the nearest Si's coupling by about 20%, and a weaker one by over a factor of two. Each PAW file was tested on a few small radicals or free ions, against all-electron X2C in PySCF in the same functional, with the coupling's operator by our own code. Each isotope below has VASP's error in a for the worst test with s-like spin, and for the worst with pure p or d spin, whose a comes from polarisation alone, where there was such a test. Those errors are percentages of the all-electron HSE06 value, and a positive one lies on the side away from zero. With p or d spin, much of r²SCAN's and PBEsol's difference from HSE06 in a is this error in the core's treatment, so b and the atoms' spins compare the functionals more fairly. The field gradients weren't tested in that way. Quadrupole couplings of B, Zn, Ga, Ge and In may be somewhat off. Searching 47 defects again, with three times the random moves, found a state that was over 0.1 eV lower at 5 of their 154 stable charges (3%), all in oxides.", "definitions": "Couplings are for H = S·A·I, with the state's whole spin S, and include the sign of the isotope's magnetic moment. The isotropic part a is the contact term. The axial part b is half of the dipolar principal value of largest size, so an axial tensor has a + 2b along its axis and a − b across it. At g = 2, 28.0 MHz splits a line by 1 mT. Vzz is the electric field gradient's principal value of largest size, and η is |Vxx − Vyy|/|Vzz|. In the methods other than HSE06, b and Vzz are from the principal values whose axes lie nearest to HSE06's. An atom's spin is the net spin, in electrons, of all the space that is nearer to it than to any other atom, so a vacancy's is shared among its neighbours. The parts by angular momentum are those within its PAW sphere, which misses much of a diffuse orbital and can take in some of a neighbour's. Places are in Å from the defect's middle. They and the axes are in the Cartesian frame of the primitive cell below. A small v is a vacancy.", "notes": ["In PBEsol on the mesh a level is partly filled, or a filled one lies above an empty one, so there the state isn't a gapped ground state at this spin.", "For Cr in r²SCAN we replaced the core term by that atom's d spin times the ratio of the two in the other methods. ", "Spin lies in the d shell of Cr. Except in high-spin d⁵ and octahedral d³, the missing orbital term can change its couplings by up to a factor of three, or even their sign.", "The quadrupole coupling of Al may be somewhat too small, through its PAW file."], "structure_in_HSE06": {"in_words": "One Cr lies on a 4-fold site of Al, with 4 N at 1.79 to 1.81 Å.", "atoms_as_element_x_y_z_spin": ["Cr 0.00 0.00 0.00 1.09", "N -1.48 -0.86 -0.51 -0.04", "N 0.02 1.71 -0.55 -0.02", "N 1.50 -0.84 -0.55 -0.02", "N 0.00 0.00 1.81 -0.02"]}, "spin_on_all_atoms_by_element": {"HSE06": {"Al": 0.04, "Cr": 1.09, "N": -0.12}, "DD-PBE0": {"Al": 0.04, "Cr": 1.08, "N": -0.12}, "r²SCAN": {"Al": 0.04, "Cr": 1.04, "N": -0.09}, "PBEsol": {"Al": 0.05, "Cr": 0.95, "N": 0.0}, "PBEsol on the mesh": {"Al": 0.05, "Cr": 0.95, "N": 0.0}}, "isotopes": {"⁵³Cr": {"I": "3/2", "γ/2π_MHz/T": -2.411, "Q_barn": -0.15, "natural_abundance_percent": 9.501, "tests_on_radicals": {"with pure d spin": {"all_electron_a_in_HSE06_MHz": 62.9, "VASP's_error_percent": {"HSE06": 1, "r²SCAN": 27, "PBEsol": 7}}}}, "²⁷Al": {"I": "5/2", "γ/2π_MHz/T": 11.103, "Q_barn": 0.1466, "natural_abundance_percent": 100.0, "tests_on_radicals": {"with s-like spin": {"all_electron_a_in_HSE06_MHz": 640, "VASP's_error_percent": {"HSE06": -1, "r²SCAN": -5, "PBEsol": 0}}, "with pure p spin": {"all_electron_a_in_HSE06_MHz": -118, "VASP's_error_percent": {"HSE06": 4, "r²SCAN": 11, "PBEsol": -4}}, "VASP's_error_in_b_in_HSE06_percent": 0}}, "¹⁴N": {"I": "1", "γ/2π_MHz/T": 3.078, "Q_barn": 0.02044, "natural_abundance_percent": 99.632, "tests_on_radicals": {"with s-like spin": {"all_electron_a_in_HSE06_MHz": 127, "VASP's_error_percent": {"HSE06": 2, "r²SCAN": 13, "PBEsol": 5}}, "with pure p spin": {"all_electron_a_in_HSE06_MHz": 26.2, "VASP's_error_percent": {"HSE06": 6, "r²SCAN": 67, "PBEsol": 22}}, "VASP's_error_in_b_in_HSE06_percent": 3}}}, "about_the_shells": "No symmetry was imposed on the runs. The approximate point group has those of the crystal's operations that keep the nearby atoms within 0.07 Å (0.2 Å in a flexible network, if its bonds match), and the main spins and their couplings within 15%, in HSE06 or on a mesh if one was run. Spins and tensors are averaged over it, since the supercell and its k-point often have less symmetry than the defect. Where they split like nuclei by more than that, the group found is too low. A shell is the nuclei of one element that lie about as far from the defect's middle and whose principal values match within about 5% of the largest, by symmetry or by chance. Its values are their mean, and its place, neighbours and axis are those of one of them. Only the defect's own atoms, those with the most spin and the most strongly coupled are given, and none that lies nearly as close to the defect's image in the next cell. The values are for one frozen structure, whose spin can be gathered on fewer atoms than ESR finds. A real centre that hops or tunnels between like distortions shows their average, and one on another of the host's sites may differ.", "approximate_point_group": "Cs", "shells": [{"nucleus": "⁵³Cr", "count": 1, "role": "the defect's own and the one with the most spin in HSE06", "place_Å": "0.00 0.00 0.00", "neighbours": "4 N at 1.79 to 1.81 Å", "spin_on_each_atom": {"HSE06": 1.088, "DD-PBE0": 1.077, "r²SCAN": 1.045, "PBEsol": 0.949, "PBEsol on the mesh": 0.952}, "spin_in_its_sphere_in_HSE06": {"s": 0.009, "p": -0.001, "d": 1.079}, "isotropic_a_MHz": {"HSE06": 18.6, "DD-PBE0": 19.0, "r²SCAN": 12.2, "PBEsol": 21.1, "PBEsol on the mesh": 21.1}, "core's_part_of_a_in_HSE06_MHz": 59.5, "axial_b_MHz": {"HSE06": 25.0, "DD-PBE0": 24.9, "r²SCAN": 22.2, "PBEsol": 22.0, "PBEsol on the mesh": 20.1}, "principal_values_in_HSE06_MHz": [68.5, -6.45, -6.32], "axis_of_b_in_HSE06": "0.75 0.43 -0.51", "quadrupole_coupling_eQVzz/h_MHz": {"HSE06": -31.4, "DD-PBE0": -31.2, "r²SCAN": -27.8, "PBEsol": -26.0, "PBEsol on the mesh": -23.5}, "η_in_HSE06": 0.17}, {"nucleus": "²⁷Al", "count": 4, "place_Å": "1.56 -0.89 -2.53", "from_the_nearest_atom_with_the_most_spin_Å": 3.11, "neighbours": "4 N at 1.86 to 1.99 Å", "spin_on_each_atom": {"HSE06": 0.005, "DD-PBE0": 0.005, "r²SCAN": 0.005, "PBEsol": 0.006, "PBEsol on the mesh": 0.006}, "spin_in_its_sphere_in_HSE06": {"s": 0.001, "p": 0.003}, "isotropic_a_MHz": {"HSE06": 12.8, "DD-PBE0": 13.0, "r²SCAN": 14.9, "PBEsol": 15.3, "PBEsol on the mesh": 14.5}, "axial_b_MHz": {"HSE06": 1.4, "DD-PBE0": 1.41, "r²SCAN": 1.47, "PBEsol": 1.56, "PBEsol on the mesh": 1.53}, "principal_values_in_HSE06_MHz": [15.6, 11.6, 11.3], "axis_of_b_in_HSE06": "-0.26 0.12 0.96", "η_in_HSE06": 0.22}, {"nucleus": "²⁷Al", "count": 2, "place_Å": "1.61 2.71 0.05", "from_the_nearest_atom_with_the_most_spin_Å": 3.16, "neighbours": "4 N at 1.87 to 1.97 Å", "spin_on_each_atom": {"HSE06": 0.005, "DD-PBE0": 0.005, "r²SCAN": 0.006, "PBEsol": 0.007, "PBEsol on the mesh": 0.006}, "spin_in_its_sphere_in_HSE06": {"s": 0.001, "p": 0.003}, "isotropic_a_MHz": {"HSE06": 12.6, "DD-PBE0": 12.8, "r²SCAN": 14.8, "PBEsol": 15.2, "PBEsol on the mesh": 13.8}, "axial_b_MHz": {"HSE06": 1.4, "DD-PBE0": 1.42, "r²SCAN": 1.5, "PBEsol": 1.57, "PBEsol on the mesh": 1.54}, "principal_values_in_HSE06_MHz": [15.5, 11.5, 11.0], "axis_of_b_in_HSE06": "0.76 0.63 0.12", "quadrupole_coupling_eQVzz/h_MHz": {"HSE06": 8.0, "DD-PBE0": 8.01, "r²SCAN": 7.59, "PBEsol": 7.6, "PBEsol on the mesh": 7.62}, "η_in_HSE06": 0.3}, {"nucleus": "²⁷Al", "count": 2, "place_Å": "1.60 -0.92 2.52", "from_the_nearest_atom_with_the_most_spin_Å": 3.12, "neighbours": "4 N at 1.87 to 1.97 Å", "spin_on_each_atom": {"HSE06": 0.005, "DD-PBE0": 0.005, "r²SCAN": 0.005, "PBEsol": 0.006, "PBEsol on the mesh": 0.006}, "spin_in_its_sphere_in_HSE06": {"s": 0.001, "p": 0.003}, "isotropic_a_MHz": {"HSE06": 10.3, "DD-PBE0": 10.3, "r²SCAN": 12.0, "PBEsol": 11.3, "PBEsol on the mesh": 11.2}, "axial_b_MHz": {"HSE06": 1.44, "DD-PBE0": 1.45, "r²SCAN": 1.49, "PBEsol": 1.64, "PBEsol on the mesh": 1.58}, "principal_values_in_HSE06_MHz": [13.2, 9.12, 8.55], "axis_of_b_in_HSE06": "0.80 -0.31 0.52", "quadrupole_coupling_eQVzz/h_MHz": {"HSE06": 8.27, "DD-PBE0": 8.27, "r²SCAN": 7.85, "PBEsol": 7.92, "PBEsol on the mesh": 7.91}, "η_in_HSE06": 0.26}, {"nucleus": "¹⁴N", "count": 1, "place_Å": "0.01 0.00 1.81", "from_the_nearest_atom_with_the_most_spin_Å": 1.81, "neighbours": "1 Cr at 1.81 Å and 3 Al at 1.97 to 1.98 Å", "spin_on_each_atom": {"HSE06": -0.017, "DD-PBE0": -0.015, "r²SCAN": -0.005, "PBEsol": 0.011, "PBEsol on the mesh": 0.01}, "spin_in_its_sphere_in_HSE06": {"s": -0.002, "p": -0.02}, "isotropic_a_MHz": {"HSE06": -4.54, "DD-PBE0": -4.37, "r²SCAN": -2.99, "PBEsol": -3.26, "PBEsol on the mesh": -3.29}, "core's_part_of_a_in_HSE06_MHz": 1.3, "axial_b_MHz": {"HSE06": 2.87, "DD-PBE0": 2.84, "r²SCAN": 2.68, "PBEsol": 2.43, "PBEsol on the mesh": 2.25}, "principal_values_in_HSE06_MHz": [-8.01, -6.82, 1.19], "axis_of_b_in_HSE06": "-0.50 0.87 0.00", "quadrupole_coupling_eQVzz/h_MHz": {"HSE06": -1.04, "DD-PBE0": -1.04, "r²SCAN": -0.98, "PBEsol": -0.81, "PBEsol on the mesh": -0.76}, "η_in_HSE06": 0.72}, {"nucleus": "¹⁴N", "count": 1, "place_Å": "-1.48 -0.86 -0.51", "from_the_nearest_atom_with_the_most_spin_Å": 1.79, "neighbours": "1 Cr at 1.79 Å and 3 Al at 1.97 to 2.03 Å", "spin_on_each_atom": {"HSE06": -0.036, "DD-PBE0": -0.034, "r²SCAN": -0.026, "PBEsol": -0.007, "PBEsol on the mesh": -0.007}, "spin_in_its_sphere_in_HSE06": {"s": -0.002, "p": -0.033}, "isotropic_a_MHz": {"HSE06": -5.07, "DD-PBE0": -4.86, "r²SCAN": -4.11, "PBEsol": -3.38, "PBEsol on the mesh": -3.45}, "core's_part_of_a_in_HSE06_MHz": 2.33, "axial_b_MHz": {"HSE06": 2.29, "DD-PBE0": 2.25, "r²SCAN": 2.1, "PBEsol": 1.72, "PBEsol on the mesh": 1.64}, "principal_values_in_HSE06_MHz": [-7.99, -6.72, -0.5], "axis_of_b_in_HSE06": "-0.50 0.87 0.00", "quadrupole_coupling_eQVzz/h_MHz": {"HSE06": -0.86, "DD-PBE0": -0.86, "r²SCAN": -0.79, "PBEsol": -0.64, "PBEsol on the mesh": -0.6}, "η_in_HSE06": 0.67}, {"nucleus": "¹⁴N", "count": 2, "place_Å": "1.50 -0.84 -0.55", "from_the_nearest_atom_with_the_most_spin_Å": 1.8, "neighbours": "1 Cr at 1.80 Å and 3 Al at 1.97 to 1.99 Å", "spin_on_each_atom": {"HSE06": -0.024, "DD-PBE0": -0.021, "r²SCAN": -0.012, "PBEsol": 0.004, "PBEsol on the mesh": 0.004}, "spin_in_its_sphere_in_HSE06": {"s": -0.002, "p": -0.025}, "isotropic_a_MHz": {"HSE06": -4.65, "DD-PBE0": -4.47, "r²SCAN": -3.33, "PBEsol": -3.22, "PBEsol on the mesh": -3.28}, "core's_part_of_a_in_HSE06_MHz": 1.64, "axial_b_MHz": {"HSE06": 2.61, "DD-PBE0": 2.58, "r²SCAN": 2.42, "PBEsol": 2.13, "PBEsol on the mesh": 2.02}, "principal_values_in_HSE06_MHz": [-7.71, -6.82, 0.58], "axis_of_b_in_HSE06": "0.49 0.25 0.83", "quadrupole_coupling_eQVzz/h_MHz": {"HSE06": -1.0, "DD-PBE0": -1.0, "r²SCAN": -0.94, "PBEsol": -0.77, "PBEsol on the mesh": -0.73}, "η_in_HSE06": 0.67}, {"nucleus": "²⁷Al", "count": 1, "place_Å": "-1.59 -0.92 2.52", "from_the_nearest_atom_with_the_most_spin_Å": 3.12, "neighbours": "4 N at 1.87 to 1.98 Å", "spin_on_each_atom": {"HSE06": 0.001, "DD-PBE0": 0.001, "r²SCAN": 0.001, "PBEsol": 0.002, "PBEsol on the mesh": 0.002}, "spin_in_its_sphere_in_HSE06": {"p": -0.001}, "isotropic_a_MHz": {"HSE06": 4.59, "DD-PBE0": 4.45, "r²SCAN": 4.23, "PBEsol": 3.13, "PBEsol on the mesh": 3.64}, "axial_b_MHz": {"HSE06": 0.56, "DD-PBE0": 0.56, "r²SCAN": 0.53, "PBEsol": 0.48, "PBEsol on the mesh": 0.49}, "principal_values_in_HSE06_MHz": [5.71, 4.56, 3.5], "quadrupole_coupling_eQVzz/h_MHz": {"HSE06": 9.32, "DD-PBE0": 9.34, "r²SCAN": 8.89, "PBEsol": 8.97, "PBEsol on the mesh": 8.91}, "η_in_HSE06": 0.2}], "agreement_between_methods": {"about": "Each is against HSE06. The overlap is 1 − Σ|s − s′|/Σ(|s| + |s′|) over all atoms, and is 1 where their spins are the same. The counts and the mean are over the shells above that have a principal value of 5 MHz or more in HSE06, and the mean is of the changes' sizes, in the principal value whose axis lies nearest to that of HSE06's largest. DD-PBE0 has nearly HSE06's share of exact exchange in this host, so their agreement is little test.", "DD-PBE0": {"overlap_of_the_atoms'_spins": 0.99, "shells_with_the_same_sign_of_a": "8 of 8", "same_strongest_shell": true, "mean_change_in_the_largest_principal_value_percent": 2}, "r²SCAN": {"overlap_of_the_atoms'_spins": 0.95, "shells_with_the_same_sign_of_a": "8 of 8", "same_strongest_shell": true, "mean_change_in_the_largest_principal_value_percent": 13}, "PBEsol": {"overlap_of_the_atoms'_spins": 0.88, "shells_with_the_same_sign_of_a": "8 of 8", "same_strongest_shell": true, "mean_change_in_the_largest_principal_value_percent": 20}}, "host_crystal": {"space_group": "P6_3mc", "primitive_cell_Å": ["3.1071 0.0000 0.0000", "-1.5536 2.6908 0.0000", "0.0000 0.0000 4.9789"], "supercell_matrix": [[-4, 0, 0], [1, -2, 2], [2, 5, 0]], "nearest_image_Å": 12.4}, "run_times": ["a rough start in PBEsol or PBEsol+U, an HSE06 relaxation, and the couplings in HSE06 and then in the three other methods, and in PBEsol on a mesh, in VASP (160 atoms): 6,432 s on 16 vCPUs (AMD EPYC)."]}